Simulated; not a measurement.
{"formula": "K2NaP", "space_group": "P6_3/mmc", "property": "electric field gradients and quadrupole couplings", "method": {"name": "r²SCAN+rVV10", "program": "dft", "known_error": "In our tests on 74 crystals, 83 quadrupole couplings of various elements lay typically 10% from the measured ones, and within 25% four times in five, though small ones can be far off."}, "notes": ["The gradients are for atoms at rest. Vzz is the tensor's principal value of largest size. A coupling is the size of eQVzz/h, for the isotope's tabulated quadrupole moment Q (Stone, IAEA, INDC(NDS)-0833, 2021)."], "caution": "The crystal's structure or ground state is in some doubt; see the notes after the results.", "structure": {"cell": {"a": 5.183, "c": 10.233}, "sites": [["K", "4f", "1/3", "2/3", 0.5853], ["Na", "2b", 0, 0, 0.25], ["P", "2c", "1/3", "2/3", 0.25]], "relaxed_in": "r²SCAN+rVV10", "starting_structure": "a calculated one, made by putting other elements into a structure from the Materials Project or the Crystallography Open Database and relaxing it with the learned potential PET-OMat"}, "values": {"sites": {"K": {"Vzz_1e21_V_per_m2": -0.91, "asymmetry": 0.0, "isotope": "39K", "quadrupole_coupling_size_MHz": 1.32, "highest_NQR_line_MHz": 0.66}, "Na": {"Vzz_1e21_V_per_m2": 2.15, "asymmetry": 0.0, "Vzz_axis": "along c", "isotope": "23Na", "quadrupole_coupling_size_MHz": 5.4, "highest_NQR_line_MHz": 2.7}, "P": {"Vzz_1e21_V_per_m2": 0.159, "asymmetry": 0.0}}}, "ground_state": {"method": "r²SCAN+rVV10", "program": "dft", "energy_above_hull_meV_per_atom": 0, "magnetic_order": "none"}, "notes_on_the_results": {"notes": ["The remaining notes are on the crystal's structure and ground state.", "At its size, the gap in r²SCAN+rVV10 is typically 20 to 40% too narrow, by our tests, and can be under half the real one."]}, "run_times": {"this_property": ["r²SCAN+rVV10 single point with electric field gradients (8 atoms, 196 k-points): 13 s on 4 vCPUs (Intel Xeon)."]}}